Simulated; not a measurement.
{"material": "amorphous SiO₂/largely crystalline HfO₂ with an oxide layer of 50% Al and 50% Ho, at 10.9×10¹⁴ cations/cm²", "family": "thinner and thicker dipole layers between amorphous silica and largely crystalline hafnia", "design": {"dopant": "Al", "codopant": "Ho", "share": 50, "cations": 12}, "added_cations_1e14_per_cm2": {"Al": 5.44, "Ho": 5.44}, "method": "Learned potentials made this structure. NEP89 quenched the two films, and PET-MAD relaxed them, and then, with every mass set to 25 u, melted the middle of the stack at 5000 K, held it at 3200 K for 4.5 ps, cooled it to 1400 K in 9 ps and then to 100 K, and relaxed it. r²SCAN in our DFT code at 500 eV (PAW, Γ point, dipole correction) then relaxed it for up to 12 steps, towards 0.12 eV/Å. Atoms tagged 0 stayed where the potentials put them, and those tagged 2 moved as one body. The undoped stacks' and crystalline oxides' values were calculated beforehand in our DFT code, with the same PAW files. A threshold shift is the vacuum step of a blank, which is the same stack with a layer of HfO₂, less this stack's. The learned potential is poor for open 4f shells, so it melted Y in place of Ho, and only the DFT relaxation tells the two apart. There Ho is trivalent, with its 4f electrons held in the core, so their levels are left out of the gap. The blank's layer has as many cations as this one. What HSE06 adds to the blank is taken from a blank with eight. No cell was tested for whether bonds still join the silica to the hafnia.", "check_against_measurements": "At this dose the method failed its check. With La, Al and Y, mean shifts from the blank were 0.37 V off, where predicting no shift gives 0.29, though the three came out in the measured order. From the stack with no layer, which wasn't the check's zero, they were 0.20 V off. The measured values were interpolated or scaled from other doses, and the other elements and quantities are unchecked at this one. Measured with Al alone, in other stacks: +40 mV for each 10¹⁴/cm² (Suarez-Segovia et al., IEEE Electron Device Letters), and +0.12 V for 0.56 nm of its oxide (Zheng et al., IEEE Transactions on Electron Devices, 2022). No measured shift was compared for Ho.", "limits": "There is no silicon channel, gate metal or fixed charge, and the layer was put at the interface by hand. The potentials have no explicit long-range electrostatics. PET-MAD's energies favour large dipoles more than r²SCAN's do, so it probably exaggerates differences between layers. The slab's free faces can set its gap. The melt's height is fixed by an assumed volume for each oxide, which the added thickness mostly repeats.", "note": "This is one small glass. Its step scatters from glass to glass by 0.6 to 1.2 V, depending on the layer, so only the mean of many is a prediction. A state's shares are as our DFT code divides it among the atoms, and another division would give other shares.", "caution": "Some of these results are doubtful; see the notes after them.", "zero_of_the_shifts": "The blank only adds HfO₂ to HfO₂, which should shift nothing, yet its vacuum step lies 0.41 ± 0.05 V from that of the stack with no layer, for an unknown cause. So the zero of these shifts is unsure by about that much, and those from the blank were mostly more negative than the measured ones. This layer's mean shift is negative from the blank and positive from the stack with no layer, so the calculation doesn't show which way it moves a threshold.", "threshold_shift_of_all_cells_V": {"mean": -0.282, "standard_error": 0.087, "cells": 128, "mean_from_the_stack_with_no_layer": 0.128}, "r2SCAN": {"vacuum_step_hafnia_less_silica_eV": -2.586, "slab_gap_eV": 3.405, "highest_filled_state_shares": {"Si": 0.02, "O": 0.96, "Hf": 0.0, "Ho": 0.01, "Al": 0.01}, "lowest_empty_state_shares": {"Si": 0.0, "O": 0.4, "Hf": 0.6, "Ho": 0.0, "Al": 0.0}, "threshold_shift_V": 0.51, "largest_force_left_eV_per_angstrom": 0.052, "dopants": {"Al": {"effective_coordination_number": 4.08, "oxygen_bond_angstrom": 1.799, "share_of_its_oxygens_on_Si": 0.32, "share_of_its_oxygens_on_Hf": 0.59}, "Ho": {"effective_coordination_number": 5.33, "oxygen_bond_angstrom": 2.242, "share_of_its_oxygens_on_Si": 0.45, "share_of_its_oxygens_on_Hf": 0.48}}, "Si_O_Si_bridges": 40, "oxygens_on_one_Si": 16, "O_O_bonds": 0}, "structure_from_the_learned_potentials": {"cell_angstrom": [10.5, 10.5, 30.0], "elements": "Si Si Si O O Si O Si O O O O O Si O Si O Si O O O Si O O Si O O O O O Si Si Si O Si Si O Si O O O O Si O Si O O O O O Si Si O O O Si Si O O O Si O O Si O O O O O O O O Hf O O O Hf O O O O O O O O O O O Hf Hf O O O O Hf O Hf Hf Hf Hf Hf O O O O Hf O Hf O Hf Hf O O O O Hf O O Hf O Hf Hf Hf O O Hf Hf O Hf Hf O O O O Hf O O O O O O O O O O O O O Ho O O Ho Al Al O O Al O O O Ho Al O Al O Ho Ho O O Al Ho O O O", "tags": "100000100111101010100010000011111100110000011010001111111110111101101000122212212212222111111221112121211212122211211122211221112212212111221221111111111111111111111111111111", "positions_angstrom": [[0.466, 9.268, 13.774], [4.351, 6.326, 8.835], [2.448, 8.462, 7.986], [2.838, 4.144, 6.146], [7.627, 9.33, 5.288], [5.653, 1.527, 7.736], [5.05, 0.845, 9.053], [7.677, 0.293, 5.983], [6.146, 0.677, 6.416], [1.087, 4.603, 12.85], [7.509, 8.338, 12.06], [2.216, 2.488, 12.542], [3.919, 6.374, 10.39], [7.079, 5.138, 6.089], [10.214, 8.226, 12.658], [1.261, 4.443, 6.396], [3.731, 4.764, 12.527], [0.442, 7.311, 6.337], [4.749, 9.298, 10.683], [1.574, 8.473, 6.603], [0.241, 3.421, 5.595], [9.214, 2.897, 5.911], [1.8, 8.306, 13.972], [8.537, 1.519, 5.252], [8.112, 7.9, 5.918], [5.745, 7.101, 8.677], [7.882, 7.853, 7.539], [10.353, 6.924, 7.788], [7.922, 3.792, 10.44], [10.48, 3.406, 10.316], [0.097, 7.435, 9.342], [9.084, 2.735, 10.691], [7.622, 5.247, 11.102], [0.371, 6.008, 10.101], [7.291, 6.694, 8.528], [4.309, 4.074, 6.825], [8.737, 1.296, 14.5], [8.971, 8.786, 11.659], [3.362, 9.729, 8.334], [4.557, 2.524, 7.137], [8.149, 4.062, 5.527], [8.451, 0.153, 7.401], [8.473, 1.536, 8.269], [9.543, 8.368, 10.176], [3.981, 10.331, 9.738], [7.405, 5.312, 7.68], [1.429, 8.339, 9.256], [3.285, 7.091, 7.901], [7.002, 2.208, 8.339], [9.685, 7.836, 5.484], [8.25, 0.958, 12.927], [2.912, 8.415, 15.189], [7.942, 6.362, 9.948], [2.294, 4.23, 10.423], [7.337, 9.993, 15.929], [7.972, 1.048, 15.992], [2.356, 4.026, 12.038], [8.958, 1.391, 9.797], [1.65, 1.976, 15.548], [4.376, 4.826, 8.259], [4.649, 5.888, 11.739], [6.037, 5.177, 11.374], [4.897, 7.043, 12.825], [0.908, 4.533, 9.629], [0.984, 4.418, 8.016], [2.846, 0.535, 10.654], [9.106, 10.359, 12.087], [9.368, 2.627, 7.509], [5.204, 7.986, 17.412], [7.318, 6.586, 5.354], [1.026, 5.926, 5.758], [5.529, 4.662, 5.899], [1.448, 9.845, 20.574], [3.917, 6.401, 22.925], [6.404, 1.155, 24.684], [3.917, 9.901, 22.927], [6.837, 2.897, 20.471], [6.446, 6.402, 22.728], [1.199, 6.397, 22.749], [5.43, 4.574, 21.106], [6.403, 4.652, 24.682], [3.604, 1.147, 24.745], [2.622, 1.099, 20.681], [8.844, 8.149, 24.748], [1.158, 4.648, 24.705], [6.404, 8.158, 24.678], [9.173, 2.894, 22.933], [2.846, 9.712, 18.954], [6.67, 9.866, 20.685], [4.098, 8.184, 19.273], [5.494, 9.794, 19.173], [0.141, 4.536, 20.993], [4.021, 2.828, 16.406], [6.446, 9.908, 22.724], [2.456, 6.398, 24.328], [5.479, 1.267, 20.974], [1.427, 6.458, 20.641], [9.629, 4.546, 19.177], [10.291, 1.146, 23.228], [9.537, 1.18, 19.107], [7.697, 9.899, 24.312], [5.322, 8.075, 21.069], [1.2, 9.899, 22.747], [5.624, 3.161, 18.791], [2.466, 9.754, 15.956], [2.455, 2.897, 24.328], [5.809, 5.046, 16.511], [10.288, 4.646, 23.23], [8.395, 2.908, 19.174], [7.696, 6.399, 24.315], [2.455, 9.898, 24.329], [9.173, 9.897, 22.931], [0.067, 8.194, 21.141], [0.101, 1.2, 21.037], [6.448, 2.897, 22.725], [1.594, 2.823, 20.668], [2.66, 4.671, 20.97], [10.07, 4.266, 15.039], [7.696, 2.895, 24.314], [3.604, 8.148, 24.744], [5.035, 4.651, 23.209], [4.117, 4.726, 19.579], [6.834, 6.446, 20.774], [1.201, 2.892, 22.746], [3.919, 2.9, 22.929], [6.888, 6.63, 17.424], [3.425, 0.945, 15.414], [5.73, 6.22, 19.131], [5.034, 8.152, 23.206], [5.036, 1.151, 23.208], [10.357, 9.754, 19.176], [1.16, 8.15, 24.705], [8.842, 4.645, 24.746], [0.418, 4.894, 17.541], [10.289, 8.149, 23.23], [0.448, 2.72, 18.916], [7.921, 0.836, 20.305], [8.483, 8.063, 17.731], [1.16, 1.15, 24.705], [8.846, 1.145, 24.747], [9.081, 1.019, 17.168], [9.174, 6.398, 22.936], [3.603, 4.65, 24.743], [3.026, 6.352, 19.062], [9.903, 9.354, 14.979], [4.799, 0.315, 16.756], [9.547, 6.835, 15.5], [6.902, 2.223, 16.235], [5.59, 9.305, 12.58], [3.07, 6.892, 15.686], [8.492, 5.491, 12.407], [5.01, 6.446, 14.926], [5.689, 3.285, 16.89], [8.675, 8.399, 15.899], [6.712, 0.694, 12.86], [2.995, 3.13, 18.982], [2.534, 0.769, 12.324], [4.599, 8.755, 14.851], [8.38, 5.25, 17.598], [7.95, 4.863, 20.534], [10.156, 6.068, 13.498], [5.656, 9.322, 16.297], [3.803, 0.47, 13.517], [9.693, 5.335, 16.37], [9.036, 2.318, 12.286], [0.29, 2.572, 13.916], [1.877, 3.432, 17.082], [7.9, 8.145, 20.325], [2.59, 8.116, 20.838], [9.486, 8.164, 19.367], [4.181, 1.042, 19.009], [6.959, 7.522, 15.6], [10.303, 6.57, 19.358], [1.03, 0.199, 13.198]]}, "structure_after_r2SCAN": {"cell_angstrom": [10.5, 10.5, 30.0], "elements": "Si Si Si O O Si O Si O O O O O Si O Si O Si O O O Si O O Si O O O O O Si Si Si O Si Si O Si O O O O Si O Si O O O O O Si Si O O O Si Si O O O Si O O Si O O O O O O O O Hf O O O Hf O O O O O O O O O O O Hf Hf O O O O Hf O Hf Hf Hf Hf Hf O O O O Hf O Hf O Hf Hf O O O O Hf O O Hf O Hf Hf Hf O O Hf Hf O Hf Hf O O O O Hf O O O O O O O O O O O O O Ho O O Ho Al Al O O Al O O O Ho Al O Al O Ho Ho O O Al Ho O O O", "tags": "100000100111101010100010000011111100110000011010001111111110111101101000122212212212222111111221112121211212122211211122211221112212212111221221111111111111111111111111111111", "positions_angstrom": [[0.895, 9.135, 13.688], [4.351, 6.326, 8.835], [2.448, 8.462, 7.986], [2.838, 4.144, 6.146], [7.627, 9.33, 5.288], [5.653, 1.527, 7.736], [5.105, 0.811, 9.045], [7.677, 0.293, 5.983], [6.146, 0.677, 6.416], [1.2, 4.458, 12.746], [7.787, 8.297, 12.197], [2.492, 2.424, 12.491], [3.922, 6.405, 10.398], [7.079, 5.138, 6.089], [10.525, 8.116, 12.631], [1.261, 4.443, 6.396], [3.82, 4.762, 12.488], [0.442, 7.311, 6.337], [4.899, 9.27, 10.649], [1.574, 8.473, 6.603], [0.241, 3.421, 5.595], [9.214, 2.897, 5.911], [2.295, 8.275, 13.83], [8.537, 1.519, 5.252], [8.112, 7.9, 5.918], [5.745, 7.101, 8.677], [7.882, 7.853, 7.539], [10.353, 6.924, 7.788], [8.027, 3.731, 10.43], [10.585, 3.327, 10.274], [0.159, 7.368, 9.339], [9.192, 2.678, 10.674], [7.629, 5.177, 11.038], [0.437, 5.948, 10.123], [7.291, 6.694, 8.528], [4.309, 4.074, 6.825], [9.236, 1.125, 14.422], [9.228, 8.719, 11.702], [3.362, 9.729, 8.334], [4.557, 2.524, 7.137], [8.149, 4.062, 5.527], [8.451, 0.153, 7.401], [8.473, 1.536, 8.269], [9.621, 8.282, 10.189], [4.071, 10.269, 9.71], [7.405, 5.312, 7.68], [1.469, 8.297, 9.272], [3.285, 7.091, 7.901], [7.002, 2.208, 8.339], [9.685, 7.836, 5.484], [8.574, 0.868, 12.906], [3.387, 8.364, 15.061], [7.966, 6.34, 9.938], [2.403, 4.161, 10.35], [7.903, 9.864, 15.918], [8.571, 0.886, 15.935], [2.512, 3.955, 11.958], [8.981, 1.345, 9.786], [2.201, 1.979, 15.448], [4.376, 4.826, 8.259], [4.73, 5.866, 11.684], [6.028, 5.07, 11.177], [5.161, 6.978, 12.765], [0.986, 4.482, 9.616], [0.984, 4.418, 8.016], [2.939, 0.463, 10.613], [9.416, 10.294, 12.036], [9.368, 2.627, 7.509], [5.8, 7.818, 17.21], [7.318, 6.586, 5.354], [1.026, 5.926, 5.758], [5.529, 4.662, 5.899], [2.3, 9.683, 20.377], [4.871, 6.244, 22.734], [7.358, 0.998, 24.493], [4.871, 9.744, 22.736], [7.666, 2.76, 20.273], [7.401, 6.245, 22.536], [2.154, 6.24, 22.558], [6.324, 4.423, 20.916], [7.358, 4.496, 24.491], [4.559, 0.991, 24.554], [3.496, 0.952, 20.497], [9.798, 7.992, 24.557], [2.113, 4.491, 24.514], [7.358, 8.001, 24.486], [10.128, 2.738, 22.742], [3.675, 9.558, 18.802], [7.527, 9.715, 20.47], [4.926, 8.023, 19.13], [6.332, 9.628, 18.955], [1.032, 4.402, 20.773], [4.683, 2.732, 16.206], [7.4, 9.751, 22.532], [3.41, 6.242, 24.137], [6.363, 1.104, 20.777], [2.273, 6.315, 20.44], [10.431, 4.414, 18.979], [11.246, 0.989, 23.037], [10.378, 1.028, 18.91], [8.651, 9.743, 24.121], [6.223, 7.942, 20.899], [2.155, 9.743, 22.556], [6.404, 3.043, 18.616], [2.956, 9.693, 15.86], [3.41, 2.74, 24.137], [6.416, 4.94, 16.349], [11.243, 4.489, 23.039], [9.229, 2.755, 19.022], [8.651, 6.242, 24.124], [3.41, 9.742, 24.138], [10.128, 9.74, 22.74], [0.997, 8.024, 20.963], [0.992, 1.044, 20.836], [7.403, 2.741, 22.534], [2.456, 2.67, 20.464], [3.553, 4.51, 20.836], [10.176, 4.096, 14.818], [8.651, 2.739, 24.123], [4.558, 7.992, 24.553], [5.989, 4.494, 23.018], [4.946, 4.577, 19.429], [7.722, 6.316, 20.576], [2.155, 2.736, 22.555], [4.874, 2.743, 22.738], [7.534, 6.467, 17.214], [3.93, 0.862, 15.296], [6.508, 6.142, 18.988], [5.988, 7.996, 23.015], [5.991, 0.994, 23.017], [11.177, 9.586, 18.982], [2.114, 7.993, 24.514], [9.797, 4.489, 24.555], [1.028, 4.71, 17.204], [11.244, 7.992, 23.039], [1.277, 2.597, 18.712], [8.806, 0.647, 20.11], [9.15, 7.911, 17.586], [2.115, 0.993, 24.514], [9.801, 0.988, 24.556], [9.753, 0.861, 17.036], [10.128, 6.241, 22.745], [4.557, 4.493, 24.552], [3.814, 6.176, 18.89], [10.437, 9.238, 14.964], [5.337, 0.211, 16.635], [10.001, 6.675, 15.334], [7.54, 2.08, 16.178], [5.855, 9.26, 12.496], [3.593, 6.857, 15.573], [8.392, 5.426, 12.411], [5.542, 6.45, 14.834], [6.336, 3.179, 16.714], [9.213, 8.279, 15.778], [7.034, 0.585, 12.955], [3.813, 2.988, 18.813], [2.807, 0.709, 12.28], [5.091, 8.726, 14.738], [9.019, 5.118, 17.525], [8.822, 4.729, 20.369], [10.202, 5.864, 13.292], [6.208, 9.231, 16.17], [4.151, 0.395, 13.39], [10.201, 5.162, 16.168], [9.25, 2.261, 12.264], [0.634, 2.441, 13.879], [2.637, 3.37, 16.965], [8.792, 8.009, 20.18], [3.48, 7.954, 20.679], [10.275, 8.014, 19.087], [4.997, 0.879, 18.843], [7.505, 7.45, 15.442], [11.129, 6.434, 19.142], [1.347, 0.112, 13.144]]}, "notes_on_the_results": {"known_limit": "Where our DFT code holds a lanthanide's 4f shell in the core, it uses pslibrary's PAW files with an added f projector. That projector was set by agreement with VASP, so a repeat in VASP isn't wholly independent. "}, "run_times": ["melt and quench of 2 cells with the learned potential PET-MAD, 64 runs (174 atoms): 2,247 to 5,195 s each on 4 vCPUs (AMD EPYC, Intel Xeon).", "r²SCAN relaxation in our DFT code, 128 runs (174 atoms): 154 to 872 s each on 16 vCPUs (AMD EPYC, Intel Xeon).", "HSE06 single point in our DFT code, 4 runs (174 atoms): 819 to 1,365 s each on 16 vCPUs (AMD EPYC, Intel Xeon)."]}